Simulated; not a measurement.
{"formula": "YPt5As", "space_group": "P4/mmm", "property": "relaxed structure and formation energy", "method": {"name": "r²SCAN", "program": "our DFT code", "known_error": "On alloys and other crystals with few anions or none in our tests, it missed measured formation enthalpies by 0.05 eV per atom and volumes by 1.5% on average. Its competing phases and elements may have used any of our builds. Put on one zero, their energies agreed within 0.13 meV per atom in nine of ten, but about one magnetic run in fifty ended in another state."}, "notes": ["A learned potential took the relaxation's first steps, and DFT finished it. No distortion of lower symmetry was looked for, except any that an order of spins or orbitals brings, so the crystal may be unstable against one.", "The values with spin–orbit coupling rest on a further run, with no atom moved. All the others leave it out. In our tests on six compounds, our DFT code and VASP differed by 0.01 eV per atom on average in the coupling's effect on the formation energy.", "The hull is built from a list of measured and predicted phases of these elements, in the same method. Most of those were relaxed by a learned potential and then loosely by DFT, which in a few left the potential's cell as it was.", "In our tests the cohesive energies of 22 transition metals missed by 0.4 eV per atom on average, and a compound carries its elements' errors in proportion.", "The states at the Fermi level are averaged over about 0.1 eV.", "A label such as Pt1 counts that element's sites, in the structure's order.", "The formation energy is relative to hcp Y (ferromagnetic in r²SCAN, unlike the real metal; the moments lower that metal by about 40 meV per Y atom), fcc Pt and black As (not its usual form).", "Our list of phases has no other structure of this formula, so none was compared."], "values": {"formation_energy_eV_per_atom": -0.775, "energy_above_hull_meV_per_atom": 0, "cohesive_energy_eV_per_atom": 5.83, "band_gap_eV": 0.0, "states_at_fermi_level_per_eV_per_atom": 0.25, "unenhanced_sommerfeld_coefficient_mJ_per_K2_per_mol_of_atoms": 0.59, "density_g_per_cm3": 15.89, "volume_Å3_per_atom": 17.01, "magnetic_order": "none", "formation_energy_with_spin_orbit_eV_per_atom": -0.722, "band_gap_with_spin_orbit_eV": 0.0, "states_at_fermi_level_with_spin_orbit_per_eV_per_atom": 0.24, "dimensions_of_bonding": 3, "is_polar": false, "nearest_neighbours_Å": {"Pt–As": 2.54, "Y–Pt": 2.88}, "neighbours": {"Y": "12 Pt (4 at 2.88 and 8 at 2.91 Å) [cuboctahedron]", "Pt1": "4 Y at 2.88 Å and 8 Pt at 2.91 Å [cuboctahedron]", "Pt2": "2 As at 2.54 Å (107° apart), 7 Pt (4 at 2.88, 2 at 2.91 and 1 at 3.02 Å) and 2 Y at 2.91 Å", "As": "8 Pt at 2.54 Å [AsPt₈ cube]"}, "lowest_mixture_of_other_formulas": [{"formula": "YPt5", "space_group": "P6/mmm", "share_of_atoms": 0.643, "formation_energy_eV_per_atom": -0.741, "structure_is_by_analogy": true}, {"formula": "PtAs2", "space_group": "Pa-3", "share_of_atoms": 0.214, "formation_energy_eV_per_atom": -0.592, "structure_is_from": "the Materials Project"}, {"formula": "YPt3", "space_group": "Pm-3m", "share_of_atoms": 0.143, "formation_energy_eV_per_atom": -1.057, "structure_is_from": "the Materials Project"}], "energy_above_that_mixture_meV_per_atom": -21}, "structure": {"cell": {"a": 4.076, "c": 7.166}, "sites": [["Y", "1a", 0, 0, 0], ["Pt", "1c", 0.5, 0.5, 0], ["Pt", "4i", 0, 0.5, 0.2896], ["As", "1d", 0.5, 0.5, 0.5]], "relaxed_in": "r²SCAN", "before_relaxation": {"source": "a calculated one from the Open Quantum Materials Database", "space_group": "P4/mmm", "cell": {"a": 4.092, "c": 7.239}, "sites": [["Y", "1a", 0, 0, 0], ["Pt", "1c", 0.5, 0.5, 0], ["Pt", "4i", 0, 0.5, 0.2898], ["As", "1d", 0.5, 0.5, 0.5]]}}, "notes_on_the_results": {"notes": ["The relaxed crystal is itself among the listed phases, one from OQMD.", "No lower state came from starting with parallel spins.", "Its electrons could fill whole bands, but these overlap the next by at least 1.44 eV."]}, "run_times": {"relaxation_and_ground_state": ["The learned potential PET-MAD, first guess at the structure, which DFT may not use (7 atoms): 13 s on 4 vCPUs (AMD EPYC).", "Our DFT code, r²SCAN single point, 5 runs (7 atoms): from 5 s (294 k-points, light settings) to 21 s (720 k-points) on 4 vCPUs (Intel Xeon), summing to 63 s.", "Our DFT code, r²SCAN relaxation (7 atoms, 300 k-points, 6 steps): 15 s on 4 vCPUs (Intel Xeon 6975P-C).", "Our DFT code, r²SCAN single point with band energies (7 atoms, 384 k-points, bands at 175 k-points): 27 s on 4 vCPUs (Intel Xeon Platinum 8124M).", "Our DFT code, r²SCAN single point with density of states (7 atoms, 144 k-points, 1,152-point k-mesh for the density of states): 9 s on 4 vCPUs (AMD EPYC).", "Our DFT code, r²SCAN+SOC single point with density of states (7 atoms, 144 k-points, 1,152-point k-mesh for the density of states): 25 s on 4 vCPUs (AMD EPYC).", "Together these used 10 vCPU-minutes."]}}